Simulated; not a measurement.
{"reaction": "[Bi(C₂H₈NO)(OH)(H₂O)₅]³⁺ ⇌ [Bi(C₂H₇NO)(OH)(H₂O)₃]²⁺ + 2 H₂O + H⁺", "what": "Loss of a proton from Bi(III) with 1 × ethanolamine, at a net charge of +3", "ligand": {"name": "ethanolamine", "as_a_neutral_molecule": "C₂H₇NO", "SMILES_without_its_movable_protons,_and_with_its_donors_numbered": "[NH2:1]CC[O-:2]"}, "about": "An equilibrium in water at 25 °C and infinite dilution, of the sort that decides what wet etches, cleans and polishes dissolve and keep in solution. A complex here has one central atom, and is given in its lowest form found, with whatever number of bound waters that has. Ions and ligands are crossed to fill series, so many of these species would really precipitate, polymerise or react further, or form too slowly to be seen, and none of that is considered.", "series": ["Loss of a proton from M(III) with 1 × ethanolamine, at a net charge of +3", "Loss of a proton from Bi(III) with 1 × L, at a net charge of +3", "Loss of a proton from Bi(III) with n × ethanolamine, at a net charge of +3", "Loss of a proton from Bi(III) with 1 × ethanolamine, at a net charge of q"], "method": {"solvent": "There are two models of the water, both inside a continuum. The fuller one gives each solute 12 explicit outer waters, beyond any that are bound to its centre. The other has no outer waters. The continuum has no hydrogen bonds, and hydrates small or highly charged ions too weakly, so without outer waters a reaction that neutralises charge is often too favourable by many powers of ten.", "structures": "The learned potential OrbMol-v2, with a cheap continuum and corrections from DFT, searched the number of bound waters, the donors, the protons' places, the shape and the conformation. The lowest forms were then relaxed in B3LYP-D4 by PySCF, in C-PCM water with SMD's radii, with def2-SVP on H to F, def2-TZVP on heavier atoms (less the main groups' f functions), and diffuse functions on N, chalcogens and halogens. They were ranked by their free energy in ωB97M-V, the main method, less 8 kJ/mol for each bound water, which is our estimate of its gain from outer waters. The lowest was given outer waters, as were any close second and any likely form with one or two more bound waters, which may last only among outer ones. The lowest of those was then taken, by that method and the potential's vibrations, or by DFT's own where those were in doubt. It's used in every method. The model with no outer waters uses the form from which that cluster was begun, which needn't be its own lowest. Except under its clusters, a species is described below as it is with no outer waters.", "outer_waters": "The learned potential searched about 250 arrangements of the outer waters on that form, and B3LYP-D4 relaxed the whole of the likeliest cluster in which the solute keeps its protons and ligands. Its vibrations are from one-sided differences of DFT's forces, less the potential's estimate of their anharmonic error. A solute X has the chemical potential of X(H₂O)₁₂, less that of (H₂O)₁₂ at a twelfth of the liquid's concentration. One minimum so stands for the liquid's many arrangements. Bound waters may come off as it relaxes, which leaves more than 12 outer ones, and those further ones are subtracted at water's own chemical potential. The solute's conformation isn't searched again among the waters, so it may keep an inner hydrogen bond that they would really open. A free ligand, or an ion with only water's ligands, usually has the mean of two or three independent searches. Any CCSD(T) value with outer waters is ωB97M-V's, plus what CCSD(T) changes in the reaction without them, in which each proton is for this counted as H₃O⁺ less H₂O. There is none if a species has another form among the waters.", "free_energies": "All methods share the terms for nuclear motion: a rigid rotor with B3LYP-D4's unscaled harmonic vibrations, from differences of its forces, with Grimme's free-rotor entropy for modes under about 100 cm⁻¹. Small imaginary wavenumbers, which waters' nearly free turns often give, count as real. The terms include the spin's multiplicity and the symmetry number, which for a complex and its clusters is that of its donors on the nearest ideal polyhedron, halved if it's chiral and its ligand isn't. A linear complex has the whole molecule's, if that is larger. Other forms, conformers and orbital degeneracy aren't counted. Solutes are at 1 mol/L, and water is the pure liquid.", "energies": "Final energies are single points by PySCF, in the def2-TZVPD basis with density fitting, in SMD's continuum of water at 25 °C, with SMD18's radii for Br and I and at least 2 Å for each metal. Elements past Kr have def2's scalar-relativistic core potentials, and there is no other relativity, no spin–orbit coupling and no counterpoise correction. The second continuum is C-PCM, with 1.2 times the van der Waals radii (1.32 Å for H, and at least 2.4 Å for metals) and no surface tensions. The values in a vacuum are on the same structures. There most ions with two or more negative charges don't bind their last electrons, which only the basis holds in. CCSD(T) is a composite estimate of its basis limit in a vacuum, with ωB97M-V's solvation energy added: Hartree–Fock in quadruple zeta, MP2's correlation extrapolated from triple and quadruple zeta (both by PySCF), and Psi4's DLPNO-CCSD(T) less its local MP2 in triple zeta, with its normal cut-offs, but for a tight one on pairs and looser ones on triples. The bases are jun-cc-pV(n+d)Z for H, B to F and Al to Cl, cc-pwCVnZ for the d block, and aug-cc-pwCVnZ less its highest diffuse shell for the heavier p block, with core potentials from Cu on. The d block's outer cores and the heavier p block's d shells are correlated, and other cores are frozen. On 14 small reactions of ours, the local approximation was 0.014 eV (0.6% of their mean size) from canonical CCSD(T) on average, and at most 0.04 eV (3%), and bound every complex a little too weakly.", "water": "With outer waters, a water molecule's chemical potential is the step from (H₂O)₁₂ to (H₂O)₁₃, by the means of about 16 searches of each. Without them, it's that of one molecule in the continuum, at 55.34 mol/L.", "protons": "With outer waters, the proton's chemical potential is calculated, as the step from (H₂O)₁₂ to H⁺(H₂O)₁₂. Without them it isn't calculated: its hydration free energy is −1112.5 kJ/mol, which Tissandier and colleagues derived from measurements (as given by Kelly, Cramer and Truhlar, J. Phys. Chem. B 111, 408).", "properties": "Charges, spins and Wiberg's bond orders are of ωB97M-V's orbitals in SMD, in intrinsic atomic orbitals that are built on the free atoms' Hartree–Fock orbitals. The frontier levels are that calculation's too, where the lowest empty one is often a diffuse state, and the dipole is about the centre of mass.", "tests": "Of 464 species that were searched again with twice the starts, 13 came out over 14 kJ/mol lower with outer waters, which is 2.5 powers of ten in a constant, and 13 as much higher. The largest fall was 25 kJ/mol. Of 925 searches of outer waters on ions that had several, 1 ended over 25 kJ/mol above their middle one, or the lower of two. Such a stray is left out, but wouldn't be noticed in a complex with a ligand, which nearly always has only one. In 189 reactions with no outer waters, ωB97M-V/def2-QZVPPD was 2.9 kJ/mol from the main method on average (4.2% of their free energies' mean size). In 189 reactions with no outer waters, ωB97M-V by Psi4 was 0.9 kJ/mol from the main method on average (1.3% of their free energies' mean size).", "runs": "The runs below include those on rival forms, whose warnings needn't apply to the forms that are used."}, "results": [{"model": "with 12 outer waters", "equation": "[Bi(C₂H₈NO)(OH)(H₂O)₅]³⁺ ⇌ [Bi(C₂H₇NO)(OH)(H₂O)₃]²⁺ + 2 H₂O + H⁺", "known_error": "Against 183 pKa values of complexes and oxoacids that were measured, or follow from measured constants, ωB97M-V's values with 12 outer waters were 1.6 powers of ten off on average (26% of their mean size), with a mean error of −0.3. The other methods' average misses were: PBE0-D3(BJ) 2.2, r²SCAN-D4 2.6, CCSD(T) 2.1 (on 81). Between like-charged cases that differ only in the ion or the ligand, the 1548 changes were off by 55% of their measured mean size, and 90% of the 1221 of a power of ten or more had the right sign. Within one oxidation state, the 563 changes were off by 80% of their measured mean size, and 85% of the 362 of a power of ten or more had the right sign. The check of ωB97M-V, whose marks were 2 powers of ten, 50% and 85%, was missed. For the 15 with this case's charges, the mean error was −0.6, with a standard deviation of 1.4. For the 4 with this ion, the mean error was +0.4. Too few have this ligand to give an error for those.", "scatter": "Independent searches of one solute's outer waters scatter by about 6 kJ/mol, which here is a standard deviation of about 1.4 in the value.", "pKa": {"ωB97M-V": 2.1, "PBE0-D3(BJ)": 1.1, "r²SCAN-D4": 0.6, "CCSD(T)": 0.6}, "agreement": "The 4 methods agree in sign, and span 1.5, or 71% of ωB97M-V's value. They share the structures and the model of the water, whose errors aren't in that spread."}, {"model": "with no outer waters", "equation": "[Bi(C₂H₈NO)(OH)(H₂O)₅]³⁺ ⇌ [Bi(C₂H₇NO)(OH)(H₂O)₃]²⁺ + 2 H₂O + H⁺", "known_error": "Against 184 pKa values of complexes and oxoacids that were measured, or follow from measured constants, ωB97M-V's values with no outer waters were 3.7 powers of ten off on average (61% of their mean size), with a mean error of −1.6. The other methods' average misses were: PBE0-D3(BJ) 3.7, r²SCAN-D4 3.6, LC-ωPBE-D3(BJ) 3.8, CCSD(T) 4.3 (on 98). Between like-charged cases that differ only in the ion or the ligand, the 1583 changes were off by 91% of their measured mean size, and 87% of the 1256 of a power of ten or more had the right sign. Within one oxidation state, the 564 changes were off by 118% of their measured mean size, and 85% of the 363 of a power of ten or more had the right sign. The check of ωB97M-V, whose marks were 2 powers of ten, 50% and 85%, was missed. For the 15 with this case's charges, the mean error was −6.8, with a standard deviation of 3.8. For the 4 with this ion, the mean error was −2.9. Too few have this ligand to give an error for those.", "pKa": {"ωB97M-V": -5.2, "PBE0-D3(BJ)": -2.1, "r²SCAN-D4": -2.8, "LC-ωPBE-D3(BJ)": -3.1, "CCSD(T)": -5.0}, "agreement": "The 5 methods agree in sign, and span 3.1, or 60% of ωB97M-V's value. They share the structures and the model of the water, whose errors aren't in that spread.", "in_another_continuum": {"ωB97M-V in C-PCM": -8.1}}], "free_energy's_parts_kJ_per_mol": {"ωB97M-V energy in a vacuum": 426.1, "ωB97M-V SMD solvation": 775.4, "the protons' cited hydration": -1112.5, "B3LYP-D4 nuclear motion, with spin and symmetry": -118.4, "total with no outer waters": -29.5, "ωB97M-V change to the model with outer waters": 41.3, "total with 12 outer waters": 11.8}, "species": [{"species": "[Bi(C₂H₈NO)(OH)(H₂O)₅]³⁺", "spin": "singlet", "coordination_number": 7, "shape": "distorted pentagonal bipyramidal", "bonds_to_the_centre": [{"donor": "alcohol OH of C₂H₈NO", "B3LYP-D4_lengths_Å": [2.519], "ωB97M-V_bond_orders": [0.22]}, {"donor": "OH", "B3LYP-D4_lengths_Å": [2.145], "ωB97M-V_bond_orders": [0.66]}, {"donor": "H₂O", "B3LYP-D4_lengths_Å": [2.473, 2.503, 2.512, 2.578, 2.823], "ωB97M-V_bond_orders": [0.26, 0.24, 0.24, 0.2, 0.1]}], "ωB97M-V_charges_e": {"Bi": 1.81, "C₂H₈NO": 1.02, "H₂O, on average": 0.13, "OH": -0.48}, "the_ligands'_movable_protons_are_on": {"amine N": 1, "alcohol O, bound to the centre": 1}, "most_positive_proton": {"on": "O", "ωB97M-V_charge_e": 0.434, "B3LYP-D4_bond_length_Å": 0.972}, "ωB97M-V_levels_eV": {"highest filled": -11.036, "lowest empty": 0.438}, "ωB97M-V_dipole_D": 8.88, "ωB97M-V_SMD_solvation_energy_kJ_per_mol": -1723.1, "CCSD_T1_diagnostic": 0.0114, "B3LYP-D4_zero_point_energy_kJ_per_mol": 652.0, "symmetry_number": 1, "searched": {"relaxations by the learned potential": 352, "constitutions ranked by DFT": 48, "forms that DFT began to relax": 14}, "other_forms": [{"form": "[Bi(C₂H₇NO)(H₂O)₆]³⁺", "spin": "singlet", "shape": "dodecahedral", "donors": {"amine N of C₂H₇NO": 1, "alcohol OH of C₂H₇NO": 1, "H₂O": 6}, "the_ligands'_movable_protons_are_on": {"alcohol O, bound to the centre": 1}, "free_energy_above_it_with_no_outer_waters_kJ_per_mol": {"ωB97M-V": -3.5, "PBE0-D3(BJ)": -1.3, "r²SCAN-D4": -2.3, "LC-ωPBE-D3(BJ)": -1.9}}, {"form": "[Bi(C₂H₈NO)(OH)(H₂O)₄]³⁺", "spin": "singlet", "shape": "pentagonal pyramidal", "donors": {"alcohol OH of C₂H₈NO": 1, "H₂O": 4, "OH": 1}, "the_ligands'_movable_protons_are_on": {"amine N": 1, "alcohol O, bound to the centre": 1}, "free_energy_above_it_with_no_outer_waters_kJ_per_mol": {"ωB97M-V": -6.9, "PBE0-D3(BJ)": -4.0, "r²SCAN-D4": -3.4, "LC-ωPBE-D3(BJ)": -8.6}}], "B3LYP-D4_harmonic_wavenumbers_cm⁻¹": "37 46 65 70 76 88 92 106 113 123 129 134 148 159 163 168 184 188 203 214 224 240 249 257 270 278 288 305 307 367 392 401 432 470 472 483 495 532 540 544 601 652 843 864 880 963 1014 1086 1119 1149 1263 1340 1364 1389 1424 1447 1466 1535 1554 1565 1567 1574 1600 1613 1626 2803 3079 3093 3146 3159 3448 3509 3662 3715 3736 3741 3741 3761 3774 3788 3815 3820 3820 3842", "B3LYP-D4_atoms_Å": "Bi 0.000 0.000 0.000; N -3.523 -1.786 0.762; C -3.606 -1.132 2.098; C -2.248 -0.978 2.754; O -1.405 -0.029 2.091; H -2.904 -1.250 0.083; H -4.455 -1.867 0.337; H -4.087 -0.153 1.958; H -4.249 -1.750 2.738; H -1.703 -1.931 2.764; H -2.400 -0.656 3.795; O 2.790 -0.424 -0.081; O 0.894 -1.311 -1.897; O -1.190 2.226 0.525; O 0.173 -2.332 0.895; O -1.884 -0.428 -0.933; O 0.626 1.594 -1.837; H -3.144 -2.738 0.838; H -1.787 0.866 2.131; H 3.150 -0.881 0.696; H 3.318 0.385 -0.164; H 1.840 -1.391 -1.666; H 0.548 -2.218 -1.937; H -0.586 2.986 0.579; H -1.835 2.458 -0.164; H -0.660 -2.830 0.853; H 0.812 -2.858 0.386; H -1.773 -0.863 -1.795; H -0.016 2.320 -1.922; H 0.659 1.170 -2.712", "forms_compared_with_outer_waters": {"about": "Each is from its own search, and as DFT left it. Their free energies are by ωB97M-V and the learned potential's vibrations, and are unsure by about 10 kJ/mol. ", "forms": [{"form": "[Bi(C₂H₈NO)(OH)(H₂O)₅]³⁺", "spin": "singlet", "shape": "pentagonal bipyramidal", "donors": {"alcohol OH of C₂H₈NO": 1, "H₂O": 5, "OH": 1}, "the_ligands'_movable_protons_are_on": {"amine N": 1, "alcohol O, bound to the centre": 1}, "free_energy_kJ_per_mol": 0}, {"form": "[Bi(C₂H₇NO)(H₂O)₆]³⁺", "spin": "singlet", "shape": "dodecahedral", "donors": {"amine N of C₂H₇NO": 1, "alcohol OH of C₂H₇NO": 1, "H₂O": 6}, "the_ligands'_movable_protons_are_on": {"alcohol O, bound to the centre": 1}, "free_energy_kJ_per_mol": 6}]}, "its_clusters_with_outer_waters": [{"hydrogen_bonds_given_to_the_outer_waters": 12, "hydrogen_bonds_taken_from_them": 4, "ωB97M-V_charge_on_them_e": 0.59, "B3LYP-D4_bonds_to_the_centre_Å": {"alcohol OH of C₂H₈NO": [2.499], "OH": [2.166], "H₂O": [2.486, 2.53, 2.538, 2.574, 2.887]}, "ωB97M-V_chemical_potential_less_that_with_no_outer_waters_kJ_per_mol": -29.4}], "the_first_cluster's_B3LYP-D4_atoms_Å": "Bi 0.000 0.000 0.000; N -3.477 -1.604 0.882; C -3.398 -1.133 2.290; C -1.980 -1.108 2.832; O -1.157 -0.115 2.212; H -2.926 -0.988 0.225; H -4.467 -1.608 0.556; H -3.847 -0.131 2.327; H -4.007 -1.809 2.907; H -1.491 -2.079 2.690; H -2.030 -0.900 3.912; O 2.779 0.415 0.664; O 1.055 -1.344 -1.925; O -0.151 2.387 0.825; O -0.521 -2.392 0.430; O -2.015 0.010 -0.795; O 0.460 1.600 -1.915; H -3.105 -2.555 0.788; H -1.438 0.782 2.535; H 3.007 0.694 1.564; H 2.964 1.192 0.075; H 1.920 -1.657 -1.542; H 0.493 -2.146 -2.051; H -0.744 2.497 1.607; H -0.532 2.970 0.125; H -0.758 -2.803 -0.434; H 0.313 -2.851 0.725; H -2.057 -0.341 -1.716; H -0.180 2.354 -1.894; H 0.377 1.171 -2.802; O -4.326 2.669 1.799; H -4.945 1.976 2.077; H -4.111 2.461 0.854; O -0.962 -3.188 -2.150; H -1.500 -2.557 -2.687; H -0.984 -4.043 -2.606; O 1.809 -3.494 1.199; H 1.901 -4.442 1.017; H 2.426 -3.043 0.568; O -2.101 -1.047 -3.375; H -2.865 -0.973 -3.965; H -1.340 -0.633 -3.845; O 2.965 2.430 -1.125; H 2.100 2.186 -1.532; H 3.625 2.300 -1.823; O 3.252 -1.973 -0.535; H 4.167 -2.146 -0.860; H 3.266 -1.109 -0.058; O 0.308 0.030 -4.121; H 0.812 0.107 -4.945; H 0.806 -0.584 -3.532; O -3.530 2.175 -0.762; H -2.986 1.332 -0.780; H -4.225 2.060 -1.427; O -1.293 3.577 -1.359; H -2.210 3.222 -1.238; H -1.373 4.500 -1.644; O 5.808 -2.460 -1.445; H 5.847 -2.679 -2.389; H 6.232 -3.213 -1.003; O -6.212 -1.478 0.087; H -6.451 -0.581 -0.197; H -6.454 -2.041 -0.665; O -1.905 2.342 2.894; H -1.828 2.732 3.777; H -2.837 2.498 2.576"}, {"species": "[Bi(C₂H₇NO)(OH)(H₂O)₃]²⁺", "spin": "singlet", "coordination_number": 6, "shape": "pentagonal pyramidal", "bonds_to_the_centre": [{"donor": "amine N of C₂H₇NO", "B3LYP-D4_lengths_Å": [2.447], "ωB97M-V_bond_orders": [0.41]}, {"donor": "alcohol OH of C₂H₇NO", "B3LYP-D4_lengths_Å": [2.521], "ωB97M-V_bond_orders": [0.23]}, {"donor": "OH", "B3LYP-D4_lengths_Å": [2.113], "ωB97M-V_bond_orders": [0.73]}, {"donor": "H₂O", "B3LYP-D4_lengths_Å": [2.514, 2.588, 2.612], "ωB97M-V_bond_orders": [0.23, 0.19, 0.18]}], "ωB97M-V_charges_e": {"Bi": 1.75, "C₂H₇NO": 0.41, "H₂O, on average": 0.12, "OH": -0.53}, "the_ligands'_movable_protons_are_on": {"alcohol O, bound to the centre": 1}, "most_positive_proton": {"on": "O", "ωB97M-V_charge_e": 0.434, "B3LYP-D4_bond_length_Å": 0.973}, "ωB97M-V_levels_eV": {"highest filled": -10.523, "lowest empty": 0.532}, "ωB97M-V_dipole_D": 5.56, "ωB97M-V_SMD_solvation_energy_kJ_per_mol": -886.1, "CCSD_T1_diagnostic": 0.0126, "B3LYP-D4_zero_point_energy_kJ_per_mol": 487.5, "symmetry_number": 0.5, "searched": {"relaxations by the learned potential": 176, "constitutions ranked by DFT": 32, "forms that DFT began to relax": 9}, "other_forms": [{"form": "[Bi(C₂H₆NO)(H₂O)₅]²⁺", "spin": "singlet", "shape": "pentagonal bipyramidal", "donors": {"amine N of C₂H₆NO": 1, "alcohol O of C₂H₆NO": 1, "H₂O": 5}, "free_energy_above_it_with_no_outer_waters_kJ_per_mol": {"ωB97M-V": 8.2, "PBE0-D3(BJ)": 7.2, "r²SCAN-D4": 6.1, "LC-ωPBE-D3(BJ)": 10.9}}, {"form": "[Bi(C₂H₆NO)(H₂O)₄]²⁺", "spin": "singlet", "shape": "pentagonal pyramidal", "donors": {"amine N of C₂H₆NO": 1, "alcohol O of C₂H₆NO": 1, "H₂O": 4}, "free_energy_above_it_with_no_outer_waters_kJ_per_mol": {"ωB97M-V": 1.4, "PBE0-D3(BJ)": 0.7, "r²SCAN-D4": 0.8, "LC-ωPBE-D3(BJ)": 2.4}}], "B3LYP-D4_harmonic_wavenumbers_cm⁻¹": "15i 49 62 70 81 96 105 117 123 136 139 166 176 189 200 218 243 249 294 374 386 416 436 467 494 507 509 527 542 634 870 874 890 1001 1007 1077 1103 1119 1269 1305 1352 1379 1418 1449 1455 1566 1571 1573 1576 3066 3080 3130 3150 3466 3541 3732 3743 3744 3747 3773 3809 3823 3826", "B3LYP-D4_atoms_Å": "Bi 0.000 0.000 0.000; N 0.610 -1.957 1.336; C 1.631 -1.678 2.367; C 1.292 -0.384 3.083; O 1.157 0.692 2.130; H 0.932 -2.684 0.690; H -0.251 -2.311 1.766; H 1.689 -2.501 3.097; H 2.606 -1.590 1.866; H 2.066 -0.128 3.820; H 0.322 -0.460 3.595; O -0.430 0.849 -2.432; O 1.874 -0.464 -0.860; O -0.920 -1.996 -1.221; O 0.898 2.420 -0.200; H 0.713 2.765 -1.089; H -0.488 0.109 -3.059; H 2.095 0.202 -1.532; H -0.250 -2.393 -1.805; H 0.454 3.033 0.410; H 2.035 1.039 1.897; H -1.281 1.312 -2.513; H -1.651 -1.742 -1.810", "forms_compared_with_outer_waters": {"about": "Each is from its own search, and as DFT left it. Their free energies are by ωB97M-V and the learned potential's vibrations, and are unsure by about 10 kJ/mol. ", "forms": [{"form": "[Bi(C₂H₇NO)(OH)(H₂O)₃]²⁺", "spin": "singlet", "shape": "pentagonal pyramidal", "donors": {"amine N of C₂H₇NO": 1, "alcohol OH of C₂H₇NO": 1, "H₂O": 3, "OH": 1}, "the_ligands'_movable_protons_are_on": {"alcohol O, bound to the centre": 1}, "free_energy_kJ_per_mol": 0}, {"form": "[Bi(C₂H₆NO)(H₂O)₅]²⁺", "spin": "singlet", "shape": "pentagonal bipyramidal", "donors": {"amine N of C₂H₆NO": 1, "alcohol O of C₂H₆NO": 1, "H₂O": 5}, "free_energy_kJ_per_mol": 6}, {"form": "[Bi(C₂H₆NO)(H₂O)₆]²⁺", "spin": "singlet", "shape": "dodecahedral", "donors": {"amine N of C₂H₆NO": 1, "alcohol O of C₂H₆NO": 1, "H₂O": 6}, "free_energy_kJ_per_mol": 7}]}, "its_clusters_with_outer_waters": [{"hydrogen_bonds_given_to_the_outer_waters": 8, "hydrogen_bonds_taken_from_them": 5, "ωB97M-V_charge_on_them_e": 0.29, "B3LYP-D4_bonds_to_the_centre_Å": {"amine N of C₂H₇NO": [2.454], "alcohol OH of C₂H₇NO": [2.478], "OH": [2.135], "H₂O": [2.497, 2.609, 2.681]}, "ωB97M-V_chemical_potential_less_that_with_no_outer_waters_kJ_per_mol": -13.2}], "the_first_cluster's_B3LYP-D4_atoms_Å": "Bi 0.000 0.000 0.000; N 0.391 -2.001 1.366; C 1.301 -1.753 2.502; C 0.915 -0.453 3.185; O 0.875 0.621 2.233; H 0.760 -2.734 0.754; H -0.526 -2.323 1.691; H 1.264 -2.581 3.227; H 2.324 -1.684 2.108; H 1.629 -0.211 3.986; H -0.092 -0.528 3.622; O 0.016 0.862 -2.539; O 2.047 -0.318 -0.519; O -0.732 -1.947 -1.383; O 0.096 2.602 0.169; H 0.506 2.990 -0.640; H 0.691 0.282 -2.965; H 2.542 0.535 -0.575; H 0.001 -2.510 -1.761; H 0.530 3.056 0.937; H 1.785 1.010 2.105; H -0.857 0.541 -2.874; H -1.251 -1.579 -2.137; O 1.314 -3.383 -2.340; H 2.019 -3.300 -1.646; H 1.177 -4.333 -2.474; O 1.414 3.929 2.152; H 2.161 3.290 2.193; H 0.990 3.881 3.022; O 4.592 0.664 -3.062; H 3.826 0.065 -3.219; H 5.342 0.075 -2.886; O -2.819 -2.216 0.504; H -2.138 -2.393 -0.178; H -3.477 -2.920 0.399; O 2.181 -0.732 -3.168; H 1.981 -1.670 -3.337; H 2.165 -0.669 -2.175; O 1.306 3.206 -2.182; H 0.781 2.455 -2.549; H 1.175 3.961 -2.774; O -2.672 2.530 0.275; H -2.925 2.683 1.198; H -1.692 2.640 0.257; O -2.320 -0.411 -3.009; H -2.906 -0.164 -2.239; H -2.894 -0.542 -3.777; O 3.215 1.872 1.823; H 4.031 1.646 2.292; H 3.441 1.910 0.863; O -3.658 0.158 -0.763; H -3.266 0.956 -0.335; H -3.397 -0.613 -0.212; O 3.492 2.019 -0.911; H 2.798 2.537 -1.375; H 4.006 1.579 -1.630; O 3.119 -2.793 -0.396; H 4.042 -2.782 -0.688; H 2.838 -1.843 -0.372"}], "run_times": ["a search by a learned potential (OrbMol-v2, with a cheap continuum), with single points by B3LYP-D4 in C-PCM water in PySCF, 2 runs (3 to 36 atoms): 18 to 1,062 s each on 8 vCPUs (AMD EPYC).", "relaxation of the likeliest forms by B3LYP-D4 in C-PCM water, in PySCF, 2 runs (36 atoms): 749 to 1,915 s each on 16 vCPUs (Intel Xeon).", "a search by a learned potential (OrbMol-v2, with a cheap continuum), with single points and forces by B3LYP-D4 in C-PCM water in PySCF, 2 runs (32 to 36 atoms): 967 to 1,626 s each on 8 vCPUs (AMD EPYC).", "relaxation of the likeliest forms by B3LYP-D4 in C-PCM water, in PySCF (3 atoms): 17 s on 4 vCPUs (AMD EPYC).", "vibrations by B3LYP-D4 in C-PCM water, in PySCF (3 atoms): 5 s on 4 vCPUs (AMD EPYC).", "def2-TZVPD single points in PySCF, in four functionals in SMD water, and in ωB97M-V also in C-PCM and a vacuum, 10 runs (3 to 30 atoms): 11 to 1,252 s each on 4 vCPUs (AMD EPYC, Intel Xeon).", "def2-TZVPD single points in PySCF, in four functionals in SMD water, and in ωB97M-V also in C-PCM and a vacuum, 4 runs (33 atoms): 907 to 1,006 s each on 8 vCPUs (Intel Xeon).", "vibrations by B3LYP-D4 in C-PCM water, in PySCF, 7 runs (23 to 30 atoms): 451 to 1,182 s each on 16 vCPUs (AMD EPYC).", "relaxation of the likeliest forms by B3LYP-D4 in C-PCM water, in PySCF, 2 runs (29 to 30 atoms): 223 to 973 s each on 8 vCPUs (AMD EPYC, Intel Xeon).", "a search of outer waters by a learned potential (OrbMol-v2, with a cheap continuum), 5 runs (59 to 66 atoms): 713 to 1,412 s each on 32 vCPUs (AMD EPYC, Intel Xeon).", "relaxation with outer waters by B3LYP-D4 in C-PCM water, in PySCF, 3 runs (65 to 66 atoms): 678 to 1,019 s each on 32 vCPUs (AMD EPYC, Intel Xeon).", "def2-TZVPD single points in PySCF, in three functionals in SMD water, 5 runs (59 to 66 atoms): 888 to 1,303 s each on 32 vCPUs (AMD EPYC, Intel Xeon).", "vibrations with outer waters by B3LYP-D4 in C-PCM water, in PySCF, 7 runs (59 to 66 atoms): 1,752 to 3,253 s each on 32 vCPUs (AMD EPYC, Intel Xeon).", "a search for forms with more bound waters by a learned potential (OrbMol-v2, with a cheap continuum), with single points by B3LYP-D4 in C-PCM water in PySCF (29 atoms): 97 s on 8 vCPUs (AMD EPYC).", "relaxation with outer waters by B3LYP-D4 in C-PCM water, in PySCF, 2 runs (59 to 62 atoms): 714 to 983 s each on 16 vCPUs (AMD EPYC)."]}